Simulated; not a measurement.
{"formula": "Sc2Rh2O7", "space_group": "Fd-3m", "property": "magnetic ordering temperature, exchange couplings and magnons", "method": {"name": "r²SCAN linear response, with a classical Monte Carlo", "program": "The DFT code and UppASD 6.0.2"}, "notes": ["These values belong to the calculated collinear order, which may well not be the real one, and another order would have others.", "The spins are turned slightly, with all the electrons free to relax, and the energy is mapped on E = −Σ J e·e over pairs of unit vectors, so a positive J favours parallel spins.", "The Curie–Weiss temperature is much rougher than an ordering temperature, and can have the wrong sign where couplings compete.", "A coupling's neighbours are the number of such pairs that an atom of its first site has, on average.", "An element's sites are numbered as they come in the structure.", "The remaining notes are on the crystal's structure and ground state.", "Without a U, r²SCAN can turn an insulating oxide or halide with moments into a metal.", "r²SCAN can give a metal moments that are too large, or that the real one lacks, and can choose the wrong order."], "caution": "Some of these results are doubtful; see the notes after them.", "values": {"curie_temperature_K": 205, "mean_field_temperature_K": 322, "curie_weiss_temperature_K": 322, "model_keeps_the_order": true, "magnon_bandwidth_meV": 226, "spin_wave_stiffness_meV_Å2": 280, "exchange_stiffness_pJ_per_m": 1.9, "mean_spins_with_what_they_induce_μB": {"Rh": 1.0}, "chief_couplings": [{"pair": "Rh–Rh", "distance_Å": 3.47, "neighbours": 6, "J_meV": 14.0}, {"pair": "Rh–Rh", "distance_Å": 6.93, "neighbours": 6, "J_meV": 0.6}, {"pair": "Rh–Rh", "distance_Å": 6.93, "neighbours": 6, "J_meV": -0.1}, {"pair": "Rh–Rh", "distance_Å": 9.17, "neighbours": 24, "J_meV": -0.09}]}, "structure": {"origin_choice": 2, "cell": {"a": 9.801}, "sites": [["Sc", "16c", 0, 0, 0], ["Rh", "16d", 0.5, 0.5, 0.5], ["O", "8a", 0.125, 0.125, 0.125], ["O", "48f", 0.4065, 0.125, 0.125]], "relaxed_in": "r²SCAN", "starting_structure": "a calculated one from the Alexandria database"}, "ground_state": {"method": "r²SCAN", "program": "dft", "energy_above_hull_meV_per_atom": 71, "magnetic_order": "ferromagnetic"}, "notes_on_the_results": {"notes": ["An oxide or a halide without a gap is often a false metal, whose couplings can be far from the real crystal's.", "In this calculation it is a metal. The moment on O2 (0.10 μB) counts as induced, and not as a spin. Induced moments are by Hirshfeld's partitioning.", "All of one atom's couplings add up to: Rh +83.2 meV. The model fades them out between 12 and 24 Å, and each sum is of the faded ones, though the chief couplings are given whole.", "In the model this order is stable against every small turn, so no spiral, canting or other order lies lower.", "Moments this small change their size as they turn, which the model leaves out, so the temperatures may be wrong by a factor of two or more.", "The magnons are from linear spin-wave theory without anisotropy. The higher magnons would be broadened by the electrons' spin flips. The model holds these small moments at a fixed size, so its magnons may be far off.", "The response is on a k-mesh of 343 points, with a smearing of 0.1 eV.", "A metal's distant couplings converge slowly. In our test on 142 metals of up to 16 atoms, by the force theorem, a k-mesh 1.5 times as fine, with the couplings faded out by 36 Å, changed the mean-field temperature by a median 1%. It changed those stiffnesses and magnon speeds that we would give as values by a median 3%, and one in ten by over 14%, and it reversed the order's stability against small turns in 9 of the metals.", "The remaining notes are on the crystal's structure and ground state.", "The Rh ions lie on a symmetry axis and, by a rough count from the net moment, may have their d level partly filled, and no run started from a Jahn–Teller distortion that alternates from ion to ion. So r²SCAN could have missed a gap that needs such a distortion, or an order of the orbitals or charges.", "The ground state leaves out spin–orbit coupling, which is strong on Rh, and can change or remove the moments, and with them the order and any gap."]}, "run_times": {"this_property": ["r²SCAN single point (22 atoms, 4×4×4 k-mesh, spin-polarised, light settings): 9 s on 4 vCPUs (AMD EPYC).", "r²SCAN single point with exchange couplings (22 atoms, 7×7×7 k-mesh, spin-polarised): 9.1 min on 8 vCPUs (Intel Xeon).", "UppASD, classical Heisenberg Monte Carlo temperature scan with the model's ground state and spin waves (4 spins and 1,948 couplings per cell, supercells of some thousands of spins): 4.6 min on 2 vCPUs (AMD EPYC).", "Together these used 83 vCPU-minutes."]}}